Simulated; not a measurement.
{"formula": "KZnNpSe3", "space_group": "Cmcm", "property": "effective masses", "method": {"name": "r²SCAN+rVV10 without spin–orbit coupling or phonons, as the bare bands' conductivity masses, averaged over each edge's carriers at 300 K", "program": "The DFT code and BoltzTraP2 26.3.1", "known_error": "We have no test on magnets or on f bands, whose masses depend strongly on the functional."}, "notes": ["A carrier's mass is the harmonic mean over directions.", "The distance to the next band is the least at one k-point, among the states within 0.1 eV of the edge.", "A density-of-states mass is that of one band with both spins which would hold as many carriers.", "The moments are held in their order, which a real crystal may have lost at 300 K. Another order, even of nearly the same energy, can halve or double a heavy mass.", "In reality an actinide's 5f bands are much changed by spin–orbit coupling and by correlation, which are left out, so the figures for any edge that is made of them are only a rough guide.", "Coordinates of k are in the reciprocal axes of the conventional cell.", "The remaining notes are on the crystal's structure and ground state.", "A partly filled 5f shell has several states in r²SCAN, and a calculation can end in one that is up to 0.1 eV per atom above the lowest, with another gap and another ranking of the magnetic orders.", "The ground state's moments on neptunium are the spins alone, without the orbital moments that spin–orbit coupling brings. The real moments on neptunium, and their order, may be quite different, or they may vanish.", "r²SCAN puts the filled 5f levels of neptunium too high and the empty ones too low, so the real gap may be much wider than r²SCAN's.", "The ground state's two gaps alone don't show whether spin–orbit coupling has inverted the bands.", "With spin–orbit coupling a gap in r²SCAN+rVV10 is usually too narrow, unless the bands are inverted, so it needn't be nearer the real one than the gap without.", "r²SCAN+rVV10 can choose the wrong magnetic order, or give one to a crystal that really has none."], "caution": "Some of these results are doubtful; see the notes after them.", "values": {"electron_mass_mₑ": 0.46, "electron_masses_by_direction_mₑ": {"along a": 0.24, "along c": 0.79, "along b": 1.0}, "electron_density_of_states_mass_mₑ": 0.43, "effective_density_of_conduction_states_at_300_K_per_cm3": 7e+18, "conduction_bottom_at": "Γ", "distance_to_the_next_conduction_band_of_its_spin_eV": 0.26, "distance_to_the_conduction_bottom_of_the_other_spin_eV": 0.14, "hole_mass_mₑ": 0.83, "hole_masses_by_direction_mₑ": {"along a": 0.29, "along b": 8.5, "along c": 19}, "hole_density_of_states_mass_mₑ": 1.7, "effective_density_of_valence_states_at_300_K_per_cm3": 5.5e+19, "valence_top_at": "Γ", "distance_to_the_next_valence_band_of_its_spin_eV": 0.0, "distance_to_the_valence_top_of_the_other_spin_eV": 1.78}, "structure": {"cell": {"a": 4.192, "b": 14.322, "c": 11.179}, "sites": [["K", "4c", 0, 0.2542, 0.25], ["Zn", "4c", 0, 0.5388, 0.25], ["Np", "4a", 0, 0, 0], ["Se", "4c", 0, 0.9338, 0.25], ["Se", "8f", 0, 0.3676, 0.5696]], "relaxed_in": "r²SCAN+rVV10", "starting_structure": "a calculated one from the Alexandria database"}, "ground_state": {"method": "r²SCAN+rVV10", "program": "dft", "energy_above_hull_meV_per_atom": 24, "magnetic_order": "ferromagnetic", "kind_of_order_is_decided_in_this_method": false}, "notes_on_the_results": {"notes": ["Spin–orbit coupling, which is left out, takes much of r²SCAN+rVV10's gap, so the real masses may be far from these, and even several times lighter.", "HSE06 puts the conduction bottom at zone-boundary point k = (0, 1, 0), so the electrons' masses may differ from these.", "The gap of these bands, 0.81 eV, is well under HSE06's, 1.64, so a light band's mass is probably too light.", "The remaining notes are on the crystal's structure and ground state.", "The magnetic order is undecided, since the lowest states are too close to rank with confidence."]}, "run_times": {"this_property": ["r²SCAN+rVV10 single point with band energies, 6 runs (12 atoms, 160 k-points, spin-polarised): from 90 s (bands at 42 k-points) to 4.0 min (bands at 320 k-points) on 16 vCPUs (Intel Xeon), summing to 16 min.", "BoltzTraP2, band interpolation and Boltzmann transport (12 atoms, 11 bands, 724 irreducible k-points): 17 s on 4 vCPUs (Intel Xeon).", "Together these used 4.4 vCPU-hours."]}}